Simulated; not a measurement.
{"material": "amorphous Zn₅₃Ga₃₉Sn₈ oxide", "nominal_atomic_percent": {"Ga": 17.14, "O": 56.04, "Sn": 3.52, "Zn": 23.3}, "how_its_cells_were_made": "The learned potential PET-MAD-S 1.6 cooled 6 melts of about 99 atoms (starting temperature 2700 to 3500 K) at 58 to 77 K/ps, with its pressure corrected to DFT's, to 45% of their starting temperature, and then to 300 K in a few ps. VASP, in r²SCAN+rVV10 without spin, then relaxed each glass's atoms and volume at 0 K. Springs kept the hot anions from pairing. So fast a quench leaves more disorder than a real glass has, and the composition may really crystallise or unmix.", "cell": "Number 5 of 6. One cell's values scatter about the glass's.", "atoms_in_the_cell": {"Ga": 18, "O": 56, "Sn": 3, "Zn": 23}, "structure": {"method": "A learned potential's quench, last relaxed in r²SCAN+rVV10 by our DFT code.", "cubic_cell_side_angstrom": 10.68, "positions_angstrom": {"Ga": [[4.93, 2.32, 3.1], [3.39, 1.96, 8.61], [4.47, 7.76, 1.18], [8.71, 10.5, 10.09], [1.35, 4.88, 0.53], [9.92, 2.75, 10.11], [2.81, 9.94, 7.15], [8.28, 5.24, 8.66], [10.51, 5.44, 6.0], [1.99, 7.54, 9.57], [3.05, 5.96, 5.54], [0.95, 3.43, 4.39], [5.3, 6.61, 9.22], [1.43, 9.08, 1.37], [6.96, 4.23, 4.54], [7.06, 2.14, 0.78], [5.39, 0.93, 6.09], [8.32, 7.06, 5.88]], "O": [[10.07, 0.96, 9.76], [1.62, 0.18, 0.71], [2.11, 3.06, 7.48], [7.14, 0.52, 5.65], [8.99, 3.56, 8.74], [6.09, 3.62, 0.39], [8.77, 2.96, 0.91], [9.58, 1.16, 6.47], [3.67, 3.66, 9.41], [7.08, 3.5, 6.23], [1.96, 0.63, 8.04], [2.75, 7.89, 0.61], [1.5, 6.01, 6.69], [2.42, 9.7, 2.88], [7.2, 6.06, 4.84], [4.62, 10.12, 6.97], [10.54, 3.6, 6.03], [7.93, 5.59, 2.27], [9.06, 5.9, 7.14], [8.57, 9.08, 0.58], [10.12, 7.41, 5.39], [3.57, 2.11, 1.83], [5.9, 8.38, 8.89], [1.6, 1.76, 4.99], [9.92, 0.09, 3.62], [4.82, 2.14, 7.39], [8.34, 3.17, 3.81], [4.49, 1.79, 4.77], [4.99, 9.53, 0.93], [0.95, 3.16, 10.62], [7.35, 8.51, 6.34], [4.08, 0.74, 9.8], [0.54, 8.58, 10.31], [10.49, 5.17, 4.07], [0.01, 8.22, 2.23], [10.53, 5.56, 1.32], [3.55, 6.62, 8.79], [5.05, 9.84, 4.09], [2.98, 4.95, 1.32], [2.04, 9.48, 5.51], [6.35, 1.36, 2.33], [0.37, 2.98, 2.69], [5.56, 6.57, 0.34], [6.43, 5.39, 8.43], [7.43, 8.78, 3.09], [4.73, 7.17, 2.92], [2.62, 4.35, 4.48], [1.86, 8.62, 8.04], [4.17, 7.49, 5.79], [8.4, 6.37, 10.11], [2.3, 6.95, 4.06], [1.26, 5.77, 9.54], [3.99, 4.82, 6.71], [8.68, 9.48, 8.56], [7.11, 0.74, 10.25], [5.41, 4.11, 3.47]], "Sn": [[3.52, 8.6, 4.18], [2.58, 4.88, 8.23], [9.43, 4.25, 2.46]], "Zn": [[5.47, 8.33, 6.94], [5.55, 10.22, 9.72], [7.76, 8.1, 9.54], [6.84, 9.48, 4.76], [0.96, 10.45, 9.53], [8.8, 2.92, 6.83], [6.11, 10.11, 2.37], [7.0, 5.27, 0.66], [5.62, 3.92, 7.42], [0.43, 6.91, 3.51], [3.76, 5.29, 3.03], [1.13, 0.07, 4.12], [0.91, 8.06, 6.44], [6.77, 6.93, 3.14], [1.48, 1.98, 1.48], [9.16, 9.45, 2.49], [8.85, 1.39, 4.52], [3.31, 2.95, 5.77], [9.85, 7.33, 0.54], [4.18, 3.61, 0.56], [8.38, 10.41, 6.98], [0.74, 1.77, 6.81], [3.6, 0.31, 0.96]]}}, "density": {"method": "The volume that VASP's r²SCAN+rVV10 gave after the learned potential's quench.", "known_error": "It was 4% from the measured density (root mean square) in 45 oxide glasses and dense films.", "g_per_cm3": 5.47}, "thermal_conductivity": {"method": "Calculated by the harmonic theory of Allen and Feldman, in r²SCAN+rVV10 without spin, by our plane-wave PAW DFT code. That relaxed the cell's atoms again at its volume, to 0.003 eV/Å, and found its force constants by perturbation theory, at 500 eV and Γ. They were interpolated to 4×4×4 wavevectors, with the long-ranged forces of the Born charges. A mode's diffusivity sums its couplings to the others by the heat flux, and we gave that sum's delta function a Gaussian's standard deviation of 0.99 meV, which is four spacings of the lower half of the modes. The modes have Bose–Einstein statistics, and the structure is frozen at every temperature. Anharmonicity, the long free paths of sound waves, any electrons' heat and a film's interfaces are left out.", "known_error": "It usually reads low, and it failed its check on films. For about 55 bulk oxide glasses at room temperature, it gave a median 0.8 of the measured value, and 0.65 to 1.1 for eight in ten. About a quarter of those were measured as diffusivities, which we multiplied by our own heat capacities. For 19 oxide and nitride films the median was 0.8 too, but that range was 0.5 to 1.6, and it predicted the changes between one laboratory's films no better than assuming none. In–Zn and In–Ga–Zn oxides read 0.45 to 0.75, and no oxide of Hf or Zr could be checked. Other temperatures are nearly unchecked, and the cold values can be much lower still, as Si₃N₄'s was at 100 K.", "cautions": ["Some of these results are doubtful; see the notes after them."], "at_300_k_w_per_m_k": 0.811, "along_x_y_and_z_at_300_k_w_per_m_k": [0.747, 0.88, 0.805], "by_temperature_w_per_m_k": {"100 K": 0.476, "150 K": 0.615, "200 K": 0.706, "250 K": 0.768, "300 K": 0.811, "400 K": 0.863, "500 K": 0.891, "600 K": 0.908}, "notes_on_the_results": {"cautions": ["In this cell, the Bragg reflections are near or over our limit for a glass, so there may be some crystalline order."]}}, "dielectric_response": {"method": "Perturbation theory in r²SCAN+rVV10 by our DFT code, on a shifted 2×2×2 mesh, with the ions' part from the harmonic modes at Γ. One soft mode can dominate that part in a cell.", "known_error": "These weren't themselves checked against measurements. In 356 oxide cells both constants were a median 2% above those of a method in VASP, whose static constant erred by about 25% against measured oxides. That one was 1.6 to 1.8 times too high for five of nine films with much La or Zr, and only 0.4 to 0.6 of the four highest measured constants, those of Nb₂O₅, SrTa₂O₆, LaLuO₃ and a bismuth borate.", "electronic_dielectric_constant": 3.85, "static_dielectric_constant": 11.4, "mean_born_charges_e": {"Ga": 2.84, "O": -2.0, "Sn": 3.93, "Zn": 2.13}}, "run_times": ["r²SCAN+rVV10 relaxation, perturbation theory with a field and Allen–Feldman sums in our DFT code (100 atoms): 539 s on 16 vCPUs (AMD EPYC)."]}